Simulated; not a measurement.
{"defect": "La in place of Al", "place": "2.6 Å from the electrode's outer plane at interface 1", "stack": "amorphous Al₂O₃ between TaN(001) electrodes with 4.8 more O per nm²", "series": ["La in place of the oxide's cation, in a stack of amorphous Al₂O₃ between TaN(001) electrodes with 4.8 more O per nm², by its depth", "Impurities in place of the oxide's cation at interface 1, in a stack of amorphous Al₂O₃ between TaN(001) electrodes with 4.8 more O per nm², by the element", "La in place of the oxide's cation at the interface, for amorphous Al₂O₃ between electrodes, by the electrode"], "model": "The clean cell has 327 atoms and an area of 126 Å², with sides of 11.2 and 11.2 Å. It repeats the electrode and the oxide with no vacuum, so it's a shorted capacitor with two interfaces, whose outer planes of metal are 19.5 Å apart. The electrode is 5 atomic planes of stoichiometric rock-salt TaN(001). It has r²SCAN's lattice. The oxide has 6 O atoms beyond its formula for each interface. So thin a glass lies partly in layers along the electrodes. In r²SCAN this glass's bands lie about 0.4 eV higher in its middle than near its faces, which a charged defect feels, and which the given edges average out. The learned potential PET-MAD melted the oxide and cooled it over 19 ps to its bulk's density, with springs that kept the electrode whole and the layers from mixing. r²SCAN took the lowest of 3 such stacks, tried 28 local disturbances on it (none of the last round lowered it by over 0.06 eV), and relaxed its atoms and period. It is one model, and a real interface has many structures. A barrier comes from a straight line through the oxide's inner potentials, extended towards the metal, though in a glass they can bend. ", "method": "Plane-wave PAW DFT, with waves that fade out about a cutoff of 510 eV and end at 561, a shifted 2×2×1 k-mesh and 0.2 eV of Gaussian smearing, extrapolated to none. The meta-GGA r²SCAN relaxed all the atoms. The screened hybrid HSE06, the meta-GGA LAK and the GGA PBEsol are single points on its structures. Each functional's last run had a search for lower electronic states, and a free spin unless a note says otherwise. A hybrid gives the oxide the widest gap of these, and is the least suited to the metal. The learned potential PET-MAD relaxed 13 starts at this site. r²SCAN relaxed 2 of the resulting forms. Before r²SCAN's lowest form was chosen, another learned potential relaxed 64 distortions of the best so far, which gave no new form to try. The lattice is the clean stack's. Every formation energy includes r²SCAN's step to a 4×4×1 mesh, which is +0.00 eV. The oxide's band edges are its bulk's in the same functional, lined up by the potential at its inner atoms. A glass's lie in the tails of its bands. The cell is neutral, so any charge on the defect comes from the electrodes, whose Fermi level sets it. Every value is for this cell's 8.0 × 10¹³ defects per cm², with no correction to a lone defect. Inside the oxide that density favours smaller charges, lowers a positive defect's levels and raises a negative one's. No value has vibrations or temperature.", "known_errors": "Against 10 measured barriers for electrons, in stacks with stoichiometric interfaces, HSE06 was 1.34 eV off on average (42% of their size), mostly too low. That failed our check, as it did no better between like cases than predicting no change. Against 8 measured barriers for electrons, in stacks with oxidised interfaces, HSE06 was 0.80 eV off on average (25% of their size), mostly too low. That failed our check, as it did no better between like cases than predicting no change. A defect's shift of the barrier had the measured sign in 9 of 9 cases in HSE06, as a median over sites, though 7 of those medians were under 0.1 eV. No formation energy or size of a shift was checked. Where this model's barriers differ from a real gate's, a defect inside the oxide can take another charge there, and its energy differs by about its charge times that. In r²SCAN, doubling the cell's area (at one k-point) lowered the formation energies of charged defects inside the oxide by 0.07 to 0.21 eV in HfO₂ (four cases, averaging 3.5% of their mean size) and by 0.4 to 0.5 eV in SiO₂ (three, 23%). It moved two in amorphous Al₂O₃ by −0.1 and +0.7 eV, the second of which had rebuilt the small cell's glass, and two at an interface by up to 0.06 eV. A harder search, from other random starts, agreed within 0.02 eV in 22 of 23 sampled cases, and lowered one O vacancy in a glass by 1.4 eV (23%). Both used only PET-MAD. Further starts from another learned potential lowered 5 of 50 cases by over 0.1 eV, by a median of 0.4 eV (19%) and up to 4.8, and the method says whether this case had those. No search annealed, so a lower form can still be missed, above all in a glass.", "conventions": "A formation energy exchanges atoms with double hcp La and fcc Al. A solid element has its r²SCAN structure and no spin, and a hybrid's energy for a metal is a doubtful zero. Edges and peaks count from the Fermi level, and the near atoms' places from the defect, with z rising through the oxide from interface 1 to 2. The barrier runs from the Fermi level to the oxide's conduction edge. The bands' shift fades towards a far electrode because the two are shorted. The barrier's shift follows that of the bands back to the nearer interface, and a positive one raises the electrode's effective work function. A peak is one in the density of Kohn–Sham states on the oxide's atoms near the defect, between −5 and +2.8 eV, and isn't a charge transition level. An orbital of both spins that lay wholly on those atoms would count as two states.", "the_site_in_the_clean_stack_in_r²SCAN": [{"atom": "Al303", "bonds_angstrom": ["O 1.77", "O 1.78", "O 1.81", "O 1.83"], "bader_charge": 2.57}], "agreement_of_the_functionals": {"formation_energy": "the same sign in all, with a spread of 0.44 eV, or 42% of its mean size", "shift_of_the_barrier": "the same sign in all, with a spread of 0.05 eV, or 14% of its mean size"}, "relaxed_structure": {"r²SCAN": {"bonds_angstrom": {"La328": {"O143": 2.23, "O318": 2.29, "O316": 2.3, "O206": 2.44, "N121": 2.54, "O190": 2.63, "O238": 2.65, "O270": 3.1}}, "new_bonds_between_host_atoms_angstrom": {"O143–Al155": 2.07}, "largest_move_of_a_host_atom_angstrom": {"within 5 Å": 0.56}, "near_atoms_angstrom": {"La328": [0.0, 0.0, 0.0], "O143": [-0.53, -1.06, 1.89], "O318": [2.07, -0.55, -0.79], "O316": [-1.01, 1.94, -0.74], "O206": [1.82, 1.43], "N121": [-0.22, -0.39, -2.49], "O190": [0.22, -2.56, -0.57], "O238": [-2.33, -1.08, -0.64], "O270": [-2.52, 1.1, 1.44], "Al217": [-0.05, -2.81, 1.38], "O197": [1.9, -2.4, 1.27], "Al200": [2.25, -2.4, -0.53], "Ta125": [-0.99, 1.65, -2.74], "Ta124": [1.95, -0.23, -2.74], "Al233": [-2.03, 2.65, 0.5], "Al132": [1.37, 1.18, 2.98], "Al285": [-1.88, 0.1, 2.93]}}}, "electrons": {"HSE06": {"those_edges_as_the_layer_of_defects_shifts_them_eV": {"valence": -3.71, "conduction": 1.73}, "peaks_that_it_adds_in_that_gap": [{"eV": -3.24, "state": "filled", "states_on_the_near_atoms": 0.9, "mostly_on": ["O143"]}], "bader_electrons_gained_by_the_electrode": 0.06, "bader_charges": {"La328": 2.16, "O143": -1.61, "O318": -1.41, "O316": -1.48, "O206": -1.66, "N121": -1.81, "O190": -1.51}, "their_changes_from_the_clean_stack": {"O143": 0.08, "O318": 0.17, "O316": 0.12, "O206": 0.07, "N121": -0.02, "O190": -0.01}, "spin_on_the_near_atoms_muB": 0.0, "shift_of_the_oxide's_bands_eV_by_distance_from_that_interface": {"5 Å": 0.21, "7 Å": 0.25, "10 Å": 0.23, "13 Å": 0.15, "16 Å": 0.1}}, "LAK": {"those_edges_as_the_layer_of_defects_shifts_them_eV": {"valence": -3.09, "conduction": 1.39}, "peaks_that_it_adds_in_that_gap": [{"eV": -2.64, "state": "filled", "states_on_the_near_atoms": 0.8, "mostly_on": ["O143"]}], "bader_electrons_gained_by_the_electrode": 0.05, "bader_charges": {"La328": 2.14, "O143": -1.61, "O318": -1.42, "O316": -1.49, "O206": -1.67, "N121": -1.88, "O190": -1.52}, "their_changes_from_the_clean_stack": {"O143": 0.09, "O318": 0.17, "O316": 0.13, "O206": 0.07, "N121": 0.0, "O190": -0.01}, "spin_on_the_near_atoms_muB": 0.0, "shift_of_the_oxide's_bands_eV_by_distance_from_that_interface": {"5 Å": 0.19, "7 Å": 0.23, "10 Å": 0.22, "13 Å": 0.14, "16 Å": 0.09}}, "r²SCAN": {"those_edges_as_the_layer_of_defects_shifts_them_eV": {"valence": -2.97, "conduction": 1.4}, "peaks_that_it_adds_in_that_gap": [{"eV": -2.51, "state": "filled", "states_on_the_near_atoms": 0.9, "mostly_on": ["O143"]}], "bader_electrons_gained_by_the_electrode": 0.06, "bader_charges": {"La328": 2.12, "O143": -1.61, "O318": -1.39, "O316": -1.47, "O206": -1.66, "N121": -1.78, "O190": -1.5}, "their_changes_from_the_clean_stack": {"O143": 0.09, "O318": 0.18, "O316": 0.14, "O206": 0.07, "N121": -0.02, "O190": -0.01}, "spin_on_the_near_atoms_muB": 0.0, "shift_of_the_oxide's_bands_eV_by_distance_from_that_interface": {"5 Å": 0.19, "7 Å": 0.23, "10 Å": 0.21, "13 Å": 0.14, "16 Å": 0.09}}, "PBEsol": {"those_edges_as_the_layer_of_defects_shifts_them_eV": {"valence": -2.68, "conduction": 0.94}, "peaks_that_it_adds_in_that_gap": [{"eV": -2.22, "state": "filled", "states_on_the_near_atoms": 0.8, "mostly_on": ["O143"]}], "bader_electrons_gained_by_the_electrode": 0.06, "bader_charges": {"La328": 2.04, "O143": -1.56, "O318": -1.34, "O316": -1.42, "O206": -1.61, "N121": -1.69, "O190": -1.45}, "their_changes_from_the_clean_stack": {"O143": 0.09, "O318": 0.18, "O316": 0.14, "O206": 0.08, "N121": -0.02, "O190": -0.01}, "spin_on_the_near_atoms_muB": 0.0, "shift_of_the_oxide's_bands_eV_by_distance_from_that_interface": {"5 Å": 0.17, "7 Å": 0.22, "10 Å": 0.2, "13 Å": 0.13, "16 Å": 0.08}}}, "run_times": ["search of the defect's forms with the learned potential PET-MAD (327 atoms): 248 s on 16 vCPUs (Intel Xeon).", "relaxation with r²SCAN, 3 runs (327 atoms): 197 to 1,236 s each on 16 vCPUs (AMD EPYC, Intel Xeon, Intel Xeon 6975P-C).", "single point with r²SCAN, 4 runs (327 atoms): 277 to 2,812 s each on 32 vCPUs (AMD EPYC, Intel Xeon).", "relaxations with a learned potential, and not DFT (327 atoms): 10 s on one shared H100.", "relaxation with r²SCAN (327 atoms): 24 s on one H100.", "single point with HSE06 (327 atoms): 200 s on one H200.", "single point with HSE06 (327 atoms): 268 s on one H100.", "single point with LAK, 2 runs (327 atoms): 797 to 2,244 s each on 32 vCPUs (AMD EPYC, Intel Xeon).", "single point with PBEsol, 2 runs (327 atoms): 501 to 1,579 s each on 32 vCPUs (AMD EPYC, AMD EPYC 9755)."]}